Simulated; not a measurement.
{"step": "Mo(OH)Cl3* → MoOCl3* + H*", "face": "Mo(110)", "about": "Part of a network of reactions for the thermal atomic layer deposition of Mo on itself. The slab was cut from the crystal at rev-vdW-DF2's lattice (a = 3.149 Å), and is 6.7 Å thick, with its lowest 50% of atoms held. In rev-vdW-DF2's tests of this slab with Cl, CO and an adatom, a finer k-mesh than the energies' moved an energy of adsorption by up to 0.03 eV (1.5%), a wider cell (where the site was the same) by 0.02 eV (0.8%), and more held layers by 0.02 eV (0.9%), where the percentages are of those energies' mean size. ", "method": "Plane-wave PAW DFT in our DFT code. rev-vdW-DF2 made the structures and vibrations, from starts that learned potentials proposed, and r²SCAN+rVV10, optB88-vdW and RPBE are single points on those structures. optB88-vdW is close kin to rev-vdW-DF2, so their agreement shows little, and RPBE has no dispersion, so it binds large fragments too weakly. A star marks what is adsorbed. Each fragment is alone in its cell on a clean face, where a film that grows is crowded and rough. Energies are electronic, with no zero-point energy unless they say so. The slab is Mo64, with its lowest 32 atoms held, in a cell of 1.12 nm² by 22.5 Å, with a dipole correction. Its k-mesh is 2×2 shifted for structures and 3×3 for energies, which are extrapolated from a Gaussian smearing of 0.2 eV. Each energy had a search for lower electronic states. rev-vdW-DF2's also tested for a magnet, and the other methods have spin only where it found one. Wavenumbers are with the slab held still, so by the reduced mass the stretch of a bond to one of its atoms is too low, by up to about half where that atom is much the lighter. Reactants and products are each at their lowest found, and apart, from runs that aren't among those timed here. For a metal complex that any cycle doses, a whole silane, H2, O2, O3 and N2O, that is only among the forms in which it lands from the gas. Atoms count as bonded within 1.22 times the sum of their covalent radii plus 0.1 Å, and hollows of different stacking aren't told apart.", "search": "The learned potential PET-MAD began 18 scans and 40 guesses with the bonds half made, and refined the lowest, which it also tried at 24 other places. Another learned potential climbed from 32 copies of the lowest tops. DFT tried 3 of the lowest paths, and a lower one may exist. Moves between sites and conformers are taken to be faster than the step. One calculator jumped between all these structures, which is the likely cause of any warning on its trajectory's energy.", "known_errors": ["Against 15 barriers of small molecules on Ru, Rh, Ir and NiAl, derived from measurements (three are those of functionals that match molecular beams, one of them RPBE), the mean absolute error was 0.41 eV (46% of the mean size) in rev-vdW-DF2, 0.50 (55%) in r²SCAN+rVV10, 0.35 (39%) in optB88-vdW and 0.16 (18%) in RPBE. On average rev-vdW-DF2 put the 7 from the gas 0.56 eV (77%) too low, the 5 splittings on the surface 0.29 eV (31%) too low and the 3 recombinations 0.28 eV (22%) too high. In rev-vdW-DF2, 29 differences between them of over 0.2 eV (0.87 on average) were 58% off, and 86% had the right sign. So rev-vdW-DF2 missed our pass mark (0.2 eV and 25%, with differences under 50% off and 85% right in sign). RPBE met it. Trends between faces are barely tested. No measured case had a halogen, a precursor or a large ligand, or was on Mo or a silicide.", "In all 26 whole reactions that were checked against tabulated enthalpies (of metal halides, carbonyls and RuO₄), all four methods put the way from the gaseous precursor to the film too far uphill, by a mean 1.6 to 1.9 eV a molecule (47% to 57% of the mean size). Their spread doesn't show this error, and how it's shared among the steps is unknown.", "A random 162 steps were searched again on PET-MAD alone, about three times as hard and from another seed. In rev-vdW-DF2 its top was over 0.1 eV lower (about 14% of a typical barrier) in 24, and that much higher in 11. Only 10 of the lower ones were converged saddles that lead to the products, and those were at most 0.5 eV lower.", "As a test of the program alone, VASP made r²SCAN+rVV10 single points on the same structures for 1099 steps of smaller fragments without spin. Its barriers differed from our DFT code's by a mean 0.004 eV (0.6% of their mean size), and by at most 0.03."], "outcome": "The top is a saddle that was converged on DFT's forces, with a negative curvature along its mode. DFT relaxations from its two sides gave the structures before and after it. Those could stop at 0.05 eV/Å, so either may be a shelf and no true minimum.", "top_above_the_reactants_eV": {"rev-vdW-DF2": 0.86, "r²SCAN+rVV10": 0.9, "optB88-vdW": 0.94, "RPBE": 1.05, "range": "0.19 eV, 20% of their mean size (0.08 eV without RPBE)"}, "reaction_energy_eV": {"rev-vdW-DF2": -0.83, "r²SCAN+rVV10": -0.93, "optB88-vdW": -0.78, "RPBE": -0.61, "range": "0.32 eV, 41% of their mean size (0.15 eV without RPBE)", "signs": "agree"}, "rates": {"about": "By transition-state theory, at kT/h over the highest in free energy of the top and the two sides, with no tunnelling, diffusion or count of equivalent paths. Where two fragments meet, a constant is per site, and is to be multiplied by both coverages. The adsorbate's atoms vibrate harmonically on a rigid slab, with imaginary modes and those under 50 cm⁻¹ raised to that, which understates the entropy of what is loosely bound.", "°C": [200, 300, 400], "forward": {"rev-vdW-DF2_zero_point_change_to_the_top_eV": -0.18, "rev-vdW-DF2_prefactor_over_the_top_at_300_°C_per_s": "5.6e+12", "log10_rate_constant_per_s": {"rev-vdW-DF2": [5.5, 6.8, 7.7], "r²SCAN+rVV10": [5.0, 6.4, 7.4], "optB88-vdW": [4.6, 6.1, 7.1], "RPBE": [3.4, 5.1, 6.3], "range": [2.1, 1.7, 1.4], "range_without_RPBE": [0.9, 0.7, 0.6]}}, "backward": {"rev-vdW-DF2_zero_point_change_to_the_top_eV": -0.05, "rev-vdW-DF2_prefactor_over_the_top_at_300_°C_per_s": "1.3e+13", "log10_rate_constant_per_s": {"rev-vdW-DF2": [-4.4, -1.3, 0.9], "r²SCAN+rVV10": [-6.0, -2.6, -0.2], "optB88-vdW": [-4.7, -1.5, 0.7], "RPBE": [-4.0, -1.0, 1.1], "range": [2.0, 1.6, 1.3], "range_without_RPBE": [1.6, 1.3, 1.1]}}}, "in_rev-vdW-DF2": {"apart": {"Mo(OH)Cl3*": "Mo to 4 Mo; Cl to 2 Mo; Cl to 1 Mo; Cl to 3 Mo; O to 1 Mo", "MoOCl3*": "Mo to 4 Mo; Cl to 3 Mo; Cl to 2 Mo (×2); O to 3 Mo", "H*": "H to 3 Mo"}, "along_the_path": {"before": {"eV_against_the_top_on_the_structures_mesh": -0.28, "parting_O5–H6_Å": 0.98, "bonded": "Mo to 4 Mo; Cl to 2 Mo (×2); Cl to 3 Mo; O to 2 Mo"}, "top": {"eV_against_the_top_on_the_structures_mesh": 0.0, "parting_O5–H6_Å": 1.21, "bonded": "Mo to 4 Mo; Cl to 2 Mo (×2); Cl to 3 Mo; O to 2 Mo; H to 1 Mo"}, "after": {"eV_against_the_top_on_the_structures_mesh": -1.65, "parting_O5–H6_Å": 2.85, "bonded": "Mo to 4 Mo; Cl to 2 Mo (×2); Cl to 3 Mo; O to 3 Mo; H to 3 Mo"}}, "at_the_top": {"bonds_to_the_slab_Å": {"Mo1–Mo(s)": [2.34, 2.72, 2.95, 3.47], "Cl2–Mo(s)": [2.57, 2.63], "Cl3–Mo(s)": [2.57, 2.77], "Cl4–Mo(s)": [2.58, 2.73, 2.78], "O5–Mo(s)": [2.17, 2.21], "H6–Mo(s)": [2.08]}, "own_bonds_Å": {"Mo1–Cl2": 2.47, "Mo1–Cl3": 2.51, "Mo1–Cl4": 2.72, "Mo1–O5": 2.06, "O5–H6": 1.21}, "bader_charge_e": -1.86, "bader_charges_e": {"Mo1": 0.84, "Cl2": -0.59, "Cl3": -0.61, "Cl4": -0.62, "O5": -1.07, "H6": 0.17}, "work_function_eV": {"clean": 4.84, "with_it": 4.52}, "d_band_centre_of_the_bonded_atoms_when_clean_eV": -0.21, "largest_move_of_a_slab_atom_Å": 0.25, "wavenumbers_cm-1": "1262i 53 77 99 103 127 158 175 189 196 211 225 270 321 363 467 745 1103", "structure_Å": "Mo1 0.00 0.00 1.98; Cl2 0.80 -2.31 2.34; Cl3 -1.03 2.27 2.28; Cl4 2.49 1.08 2.13; O5 -1.77 -1.04 1.77; H6 -2.90 -0.73 1.48; Mo(s) -0.80 -2.24 0.25; Mo(s) -1.84 0.27 0.00; Mo(s) 1.08 0.28 -0.07; Mo(s) 0.05 2.86 0.03; Mo(s) 1.98 -2.37 0.05; Mo(s) -2.66 2.82 0.10; Mo(s) 3.79 0.23 0.07; Mo(s) 2.79 2.86 0.00"}}, "run_times": ["a search for a fragment's poses with the learned potential PET-MAD (70 atoms): 498 s on 16 vCPUs (AMD EPYC).", "a search for a step's saddles with the learned potential PET-MAD (70 atoms): 947 s on 16 vCPUs (AMD EPYC).", "rev-vdW-DF2 search for a saddle and its ends in our DFT code, with the learned potential PET-MAD choosing the steps (70 atoms): 1,403 s on 16 vCPUs (AMD EPYC).", "rev-vdW-DF2 relaxation of a slab in our DFT code (64 atoms): 29 s on 16 vCPUs (AMD EPYC).", "rev-vdW-DF2 single point on a slab in our DFT code, with a search for lower electronic states, 3 runs (64 to 70 atoms): 19 to 316 s each on 16 vCPUs (AMD EPYC).", "r²SCAN+rVV10 single point on a slab in our DFT code, with a search for lower electronic states, 2 runs (64 to 70 atoms): 123 to 168 s each on 16 vCPUs (AMD EPYC).", "optB88-vdW single point on a slab in our DFT code, with a search for lower electronic states, 2 runs (64 to 70 atoms): 37 to 56 s each on 16 vCPUs (AMD EPYC).", "RPBE single point on a slab in our DFT code, with a search for lower electronic states, 2 runs (64 to 70 atoms): 32 to 56 s each on 16 vCPUs (AMD EPYC).", "searches for saddles and their ends with a learned potential, and not DFT (70 atoms): 14 s on one shared H100.", "rev-vdW-DF2 force constants of an adsorbate by finite differences in our DFT code (70 atoms): 519 s on 16 vCPUs (AMD EPYC)."]}